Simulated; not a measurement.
{"formula": "OsB2", "space_group": "Pmmn", "property": "Raman spectrum", "method": {"name": "harmonic modes at Γ, from force constants by perturbation theory in r²SCAN", "program": "Our DFT code, with our own scripts for the modes and their symmetries", "known_error": "In our tests on 8 metals, half of 23 measured Raman lines were met within 2.1%, but three were 13 to 15% off."}, "notes": ["Only a few kinds of bond are examined in naming a mode's motion, so it may also stretch others.", "The lines' areas aren't calculated.", "The k-points can move a metal's low modes far: in our tests a denser mesh raised one by half in one metal, and made a large imaginary one real in another.", "The values leave out spin–orbit coupling."], "caution": "Some of these results are doubtful; see the notes after them.", "values": {"lines_allowed_by_symmetry": 9, "strongest_line_cm-1": null, "strongest_line_percent_of_area": null, "strongest_line_efficiency_1e-9_per_cm_per_sr": null, "total_efficiency_1e-9_per_cm_per_sr": null, "lines": [{"frequency_cm-1": 88, "symmetry": "B2g", "kinetic_energy_and_motion": "Os 100%"}, {"frequency_cm-1": 153, "symmetry": "B3g", "kinetic_energy_and_motion": "Os 99%"}, {"frequency_cm-1": 215, "symmetry": "Ag", "kinetic_energy_and_motion": "Os 99%"}, {"frequency_cm-1": 581, "symmetry": "B3g", "kinetic_energy_and_motion": "B 99%"}, {"frequency_cm-1": 638, "symmetry": "B1g", "kinetic_energy_and_motion": "B 100%; stretches B–B"}, {"frequency_cm-1": 657, "symmetry": "B2g", "kinetic_energy_and_motion": "B 100%; stretches B–B"}, {"frequency_cm-1": 677, "symmetry": "Ag", "kinetic_energy_and_motion": "B 99%; stretches B–B"}, {"frequency_cm-1": 713, "symmetry": "B3g", "kinetic_energy_and_motion": "B 100%"}, {"frequency_cm-1": 741, "symmetry": "Ag", "kinetic_energy_and_motion": "B 100%; stretches B–B"}], "optical_modes_by_where_symmetry_allows_them": {"Raman": "3Ag + B1g + 2B2g + 3B3g", "infrared": "2B1u + 2B2u + B3u", "neither Raman nor infrared": "Au"}}, "structure": {"origin_choice": 2, "cell": {"a": 2.876, "b": 4.683, "c": 4.075}, "sites": [["Os", "2a", 0.25, 0.25, 0.1561], ["B", "4e", 0.25, 0.0557, 0.6388]], "relaxed_in": "r²SCAN", "starting_structure": "a measured one from the Crystallography Open Database"}, "ground_state": {"method": "r²SCAN", "program": "our DFT code", "energy_above_hull_meV_per_atom": 0, "magnetic_order": "none"}, "notes_on_the_results": {"notes": ["In r²SCAN the crystal has no gap, so any laser would be in resonance.", "A separate calculation of its harmonic spectrum, by frozen waves, found no imaginary mode at its own wavevectors.", "The remaining notes are on the crystal's structure and ground state.", "Only estimates put some other structures of this formula higher, so one may still be lower. They rest partly on a stored DFT result in VASP's r²SCAN, shifted by a fit to the scale of our DFT code's r²SCAN, and partly on a structure that a learned potential relaxed, and DFT didn't."]}, "run_times": {"this_property": ["Our DFT code, r²SCAN DFPT Γ-point phonons with their ground state (6 atoms, 1,584 k-points): 2.5 min on 16 vCPUs (Intel Xeon)."]}}